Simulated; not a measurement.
{"formula": "Na2TeO3", "space_group": "P2_1/c", "property": "phonon spectrum", "method": {"name": "harmonic phonons by finite displacements in r²SCAN", "program": "The DFT code for the forces and phonopy 4.13 for the interpolation, with our own scripts for the force constants and sums", "known_error": "In our tests of r²SCAN on insulators without moments, the highest optical frequency at Γ, without any longitudinal shift, was typically 1.3% from the measured one (91 crystals) and the entropy at 298 K 1.2% (62), with nine in ten within about 6 and 4%, but one soft polar mode was 30% too low."}, "notes": ["The force constants are from frozen waves at 8 distinct wavevectors, on a superlattice that is at least 9 Å across.", "The LO–TO splitting is from Born charges and ε∞ found by perturbation theory with r²SCAN.", "The optical frequencies at Γ are without the shift of the longitudinal modes.", "On a superlattice under 10 Å across the displacements may be off by 5% or more, since it has few of the long waves on which they rest.", "The sums over the modes are given whether or not the crystal survives to each temperature, and leave out anharmonicity and thermal expansion.", "An instability between the calculated wavevectors could be missed, as could a weak one to a uniform strain.", "The Debye temperature is that of a Debye spectrum with the same mean frequency, and can lie far from the usual one, which rests on the sound waves.", "The dispersion's lines are in the reciprocal axes of the conventional cell, and run from Γ up to the wave that doubles the primitive cell. A point with * is interpolated, which is least sure for the lowest branches, and can make a real mode imaginary. At ζ = 0 the longitudinal modes have their shift for that direction. On a superlattice under 10 Å across, a low mode with * can be off by half or more, as one was in our test of HfVGe.", "Wavevectors q are in the reciprocal axes of the conventional cell.", "The values leave out spin–orbit coupling.", "The remaining notes are on the crystal's structure and ground state.", "The gap in r²SCAN is typically 20 to 30% too narrow, by our tests."], "caution": "The crystal's structure or ground state is in some doubt; see the notes after the results.", "values": {"has_imaginary_modes": false, "highest_frequency_cm-1": 745, "optical_frequencies_at_gamma_cm-1": [68, 70, 74, 86, 91, 95, 99, 103, 111, 113, 119, 131, 146, 149, 150, 152, 161, 162, 166, 168, 172, 172, 173, 174, 176, 180, 188, 194, 194, 196, 198, 200, 209, 211, 215, 222, 230, 237, 242, 244, 252, 252, 257, 262, 267, 322, 330, 332, 335, 349, 351, 351, 362, 363, 364, 386, 396, 634, 638, 649, 657, 657, 660, 675, 690, 703, 713, 727, 732], "highest_longitudinal_frequency_at_gamma_cm-1": 745, "frequencies_at_zone_boundary_cm-1": {"q = (0, 1/2, 0)": [38, 38, 43, 43, 66, 66, 91, 91, 94, 94, 108, 108, 114, 114, 142, 142, 154, 154, 157, 157, 168, 168, 172, 172, 175, 175, 177, 177, 183, 183, 187, 187, 202, 202, 207, 207, 215, 215, 217, 217, 244, 244, 253, 253, 254, 254, 264, 264, 330, 330, 335, 335, 354, 354, 359, 359, 367, 367, 392, 392, 637, 637, 654, 654, 665, 665, 698, 698, 718, 718, 739, 739], "q = (0, 0, 1/2)": [52, 52, 63, 63, 75, 75, 80, 80, 91, 91, 108, 108, 120, 120, 131, 131, 151, 151, 152, 152, 159, 159, 174, 174, 179, 179, 187, 187, 191, 191, 197, 197, 200, 200, 211, 211, 216, 216, 226, 226, 233, 233, 243, 243, 261, 261, 262, 262, 326, 326, 343, 343, 344, 344, 349, 349, 380, 380, 399, 399, 637, 637, 657, 657, 664, 664, 685, 685, 715, 715, 734, 734], "q = (1/2, 0, 0)": [63, 65, 77, 81, 87, 91, 92, 93, 95, 97, 109, 115, 116, 118, 127, 131, 138, 140, 144, 145, 147, 153, 162, 167, 170, 174, 181, 186, 190, 191, 192, 192, 197, 198, 199, 206, 209, 214, 216, 221, 242, 242, 242, 249, 250, 258, 261, 274, 325, 328, 339, 340, 357, 358, 364, 367, 375, 380, 396, 401, 647, 658, 660, 660, 671, 678, 679, 695, 717, 717, 739, 742], "q = (0, 1/2, 1/2)": [65, 65, 70, 70, 74, 74, 75, 75, 97, 97, 98, 98, 121, 121, 124, 124, 157, 157, 160, 160, 160, 160, 168, 168, 175, 175, 186, 186, 194, 194, 199, 199, 200, 200, 206, 206, 210, 210, 226, 226, 238, 238, 243, 243, 259, 259, 267, 267, 328, 328, 335, 335, 348, 348, 349, 349, 380, 380, 396, 396, 637, 637, 652, 652, 670, 670, 680, 680, 718, 718, 733, 733], "q = (1/2, 1/2, 0)": [68, 68, 75, 75, 89, 89, 94, 94, 100, 100, 107, 107, 119, 119, 131, 131, 138, 138, 141, 141, 155, 155, 162, 162, 172, 172, 180, 180, 189, 189, 190, 190, 199, 199, 209, 209, 212, 212, 223, 223, 235, 235, 242, 242, 255, 255, 266, 266, 322, 322, 345, 345, 361, 361, 368, 368, 374, 374, 398, 398, 647, 647, 668, 668, 673, 673, 688, 688, 717, 717, 741, 741], "q = (1/2, 0, 1/2)": [73, 73, 79, 79, 83, 83, 96, 96, 103, 103, 114, 114, 126, 126, 128, 128, 139, 139, 147, 147, 156, 156, 159, 159, 167, 167, 185, 185, 190, 190, 194, 194, 200, 200, 208, 208, 211, 211, 217, 217, 238, 238, 244, 244, 252, 252, 262, 262, 329, 329, 345, 345, 348, 348, 361, 361, 380, 380, 405, 405, 648, 648, 663, 663, 675, 675, 688, 688, 716, 716, 740, 740], "q = (1/2, 1/2, 1/2)": [76, 76, 81, 81, 87, 87, 93, 93, 103, 103, 116, 116, 126, 126, 129, 129, 141, 141, 144, 144, 154, 154, 156, 156, 168, 168, 180, 180, 190, 190, 197, 197, 205, 205, 208, 208, 214, 214, 217, 217, 236, 236, 236, 236, 253, 253, 264, 264, 328, 328, 343, 343, 354, 354, 359, 359, 382, 382, 404, 404, 654, 654, 656, 656, 676, 676, 685, 685, 717, 717, 740, 740]}, "dispersion_cm-1": {"(ζ, 0, 0)": {"ζ = 0": [0, 0, 0, 68, 70, 74, 86, 91, 95, 99, 103, 111, 113, 119, 131, 146, 149, 150, 152, 162, 162, 166, 167, 172, 173, 174, 176, 180, 181, 191, 194, 194, 196, 201, 202, 209, 211, 222, 223, 230, 242, 244, 251, 252, 254, 259, 262, 267, 324, 330, 332, 335, 349, 351, 358, 362, 364, 372, 386, 396, 638, 649, 657, 657, 660, 664, 675, 703, 713, 726, 732, 740], "ζ = 1/4*": [42, 43, 63, 73, 76, 78, 86, 91, 94, 102, 104, 110, 118, 120, 133, 137, 137, 146, 148, 155, 156, 163, 166, 169, 170, 174, 176, 180, 187, 193, 193, 196, 197, 199, 204, 210, 214, 214, 215, 221, 241, 242, 250, 251, 253, 253, 261, 271, 326, 326, 336, 337, 354, 355, 361, 364, 371, 375, 392, 399, 644, 655, 659, 660, 667, 669, 676, 701, 714, 720, 734, 741], "ζ = 1/2": [63, 65, 77, 81, 87, 91, 92, 93, 95, 97, 109, 115, 116, 118, 127, 131, 138, 140, 144, 145, 147, 153, 162, 167, 170, 174, 181, 186, 190, 191, 192, 192, 197, 198, 199, 206, 209, 214, 216, 221, 242, 242, 242, 249, 250, 258, 261, 274, 325, 328, 339, 340, 357, 358, 364, 367, 375, 380, 396, 401, 647, 658, 660, 660, 671, 678, 679, 695, 717, 717, 739, 742]}, "(0, ζ, 0)": {"ζ = 0": [0, 0, 0, 68, 71, 74, 86, 91, 95, 99, 103, 111, 113, 119, 143, 146, 149, 149, 152, 161, 162, 166, 168, 172, 173, 173, 176, 178, 188, 189, 194, 194, 196, 198, 201, 211, 214, 215, 222, 230, 237, 242, 251, 252, 254, 257, 262, 267, 322, 332, 335, 341, 351, 351, 360, 362, 363, 377, 386, 396, 634, 644, 649, 657, 657, 675, 690, 703, 713, 727, 732, 742], "ζ = 1/4*": [19, 22, 35, 56, 63, 80, 86, 90, 94, 103, 103, 108, 113, 117, 142, 143, 149, 154, 155, 158, 165, 168, 169, 172, 172, 175, 176, 178, 186, 187, 188, 192, 197, 202, 203, 210, 214, 215, 220, 222, 242, 243, 252, 252, 254, 256, 262, 266, 325, 332, 335, 339, 352, 353, 359, 361, 364, 373, 389, 395, 634, 641, 651, 656, 660, 672, 693, 702, 715, 723, 735, 741], "ζ = 1/2": [38, 38, 43, 43, 66, 66, 91, 91, 94, 94, 108, 108, 114, 114, 142, 142, 154, 154, 157, 157, 168, 168, 172, 172, 175, 175, 177, 177, 183, 183, 187, 187, 202, 202, 207, 207, 215, 215, 217, 217, 244, 244, 253, 253, 254, 254, 264, 264, 330, 330, 335, 335, 354, 354, 359, 359, 367, 367, 392, 392, 637, 637, 654, 654, 665, 665, 698, 698, 718, 718, 739, 739]}, "(0, 0, ζ)": {"ζ = 0": [0, 0, 0, 68, 70, 74, 86, 91, 95, 99, 103, 113, 119, 121, 131, 146, 149, 152, 152, 161, 162, 166, 167, 172, 173, 174, 174, 176, 180, 189, 194, 194, 196, 199, 201, 209, 211, 215, 222, 230, 242, 244, 248, 251, 252, 262, 262, 267, 326, 330, 332, 335, 349, 351, 362, 363, 364, 386, 396, 400, 638, 649, 657, 657, 660, 669, 675, 703, 709, 713, 732, 741], "ζ = 1/4*": [26, 32, 46, 71, 71, 76, 78, 88, 93, 102, 103, 107, 116, 126, 128, 142, 147, 152, 152, 155, 157, 165, 167, 173, 174, 180, 182, 183, 187, 188, 195, 195, 199, 203, 205, 208, 210, 218, 223, 229, 240, 241, 243, 245, 257, 260, 261, 267, 325, 329, 336, 336, 348, 350, 354, 357, 372, 385, 397, 400, 637, 645, 655, 658, 660, 668, 678, 696, 713, 713, 732, 738], "ζ = 1/2": [52, 52, 63, 63, 75, 75, 80, 80, 91, 91, 108, 108, 120, 120, 131, 131, 151, 151, 152, 152, 159, 159, 174, 174, 179, 179, 187, 187, 191, 191, 197, 197, 200, 200, 211, 211, 216, 216, 226, 226, 233, 233, 243, 243, 261, 261, 262, 262, 326, 326, 343, 343, 344, 344, 349, 349, 380, 380, 399, 399, 637, 637, 657, 657, 664, 664, 685, 685, 715, 715, 734, 734]}}, "density_of_states": {"bin_width_cm-1": 40, "percent_of_modes": [1, 6, 11, 11, 16, 12, 9, 0, 10, 6, 1, 0, 0, 0, 0, 1, 8, 5, 3]}, "mean_frequency_cm-1": 284, "mean_frequency_by_element_cm-1": {"Na": 184, "Te": 181, "O": 385}, "debye_temperature_of_the_mean_frequency_K": 545, "widest_gap_cm-1": 220, "branch_groups": [{"branches": 48, "range_cm-1": [0, 274], "kinetic_energy_percent": {"Na": 49, "O": 30, "Te": 21}}, {"branches": 12, "range_cm-1": [322, 414], "kinetic_energy_percent": {"O": 90}}, {"branches": 12, "range_cm-1": [634, 745], "kinetic_energy_percent": {"O": 89, "Te": 11}}], "zero_point_energy_meV_per_atom": 52.8, "vibrational_free_energy_meV_per_atom": {"50 K": 52, "100 K": 50, "200 K": 37, "298 K": 15, "600 K": -92, "1000 K": -289}, "vibrational_entropy_J_per_K_mol_atoms": {"50 K": 2.1, "100 K": 7.5, "200 K": 17.7, "298 K": 25.4, "600 K": 41.1, "1000 K": 53.4}, "isochoric_heat_capacity_J_per_K_mol_atoms": {"50 K": 4.6, "100 K": 11.3, "200 K": 17.8, "298 K": 20.7, "600 K": 23.6, "1000 K": 24.4}, "isochoric_specific_heat_at_298_K_J_per_g_K": 0.561, "mean_on_site_force_constant_N_per_m": {"Na": 50, "Te": 519, "O": 182}, "rms_displacement_along_one_axis_at_298_K_Å": {"Na": 0.124, "Te": 0.089, "O": 0.111}, "rms_displacement_along_one_axis_at_0_K_Å": {"Na": 0.067, "Te": 0.036, "O": 0.064}, "rms_displacement_by_axis_at_298_K_Å": {"Na": {"a": 0.121, "b": 0.124, "c": 0.128}, "Te": {"a": 0.087, "b": 0.089, "c": 0.092}, "O": {"a": 0.111, "b": 0.106, "c": 0.115}}}, "structure": {"cell": {"a": 4.937, "b": 10.231, "c": 6.84, "beta": 91.95}, "sites": [["Na", "4e", 0.2435, 0.2468, 0.4051], ["Na", "4e", 0.2549, 0.5866, 0.8589], ["Te", "4e", 0.2387, 0.5825, 0.3327], ["O", "4e", 0.14, 0.0954, 0.1501], ["O", "4e", 0.2511, 0.0631, 0.6645], ["O", "4e", 0.2719, 0.7164, 0.145]], "relaxed_in": "r²SCAN", "starting_structure": "a measured one from the Crystallography Open Database"}, "ground_state": {"method": "r²SCAN", "program": "dft", "energy_above_hull_meV_per_atom": 0, "magnetic_order": "none"}, "notes_on_the_results": {"notes": ["The zone's boundary is listed only where a wave doubles the cell. The softest mode there has 57% of its kinetic energy on Te, 23% on Na and 21% on O, and moves the atoms mostly along c.", "The remaining notes are on the crystal's structure and ground state.", "Learned potentials relaxed some other structures of this formula and put them higher, and DFT didn't calculate them, so one may still be lower."]}, "run_times": {"this_property": ["r²SCAN single point, 37 runs (24 atoms, 32 k-points): 19 to 30 s each on 4 vCPUs (AMD EPYC), summing to 16 min.", "r²SCAN single point, 126 runs (48 atoms, 16 k-points): 12 to 26 s each on 16 vCPUs, summing to 37 min.", "r²SCAN DFPT permittivity and Born charges with their ground state (24 atoms, 36 k-points, further k-points of its own for the field's response): 36 s on 16 vCPUs (AMD EPYC).", "phonopy, phonon spectrum and thermal properties from given force constants (24 atoms): 6 s on 4 vCPUs (AMD EPYC).", "phonopy, phonon density of states from given force constants (24 atoms): 4 s on 4 vCPUs (AMD EPYC).", "phonopy, phonon dispersion from given force constants (24 atoms): 2 s on 4 vCPUs (AMD EPYC).", "Together these used 11 vCPU-hours."]}}